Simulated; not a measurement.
{"formula": "CsKH4", "space_group": "P1", "property": "orbital make-up of the electronic states", "method": {"name": "r²SCAN, with Löwdin's projections of the states", "program": "our DFT code", "known_error": "In our tests on 61 crystals, our DFT code and VASP agreed within 0.05 eV on a centre and 1 point on a share nine times in ten, but another choice of orbitals often changes a share by 10 to 60% of itself, and typically moves a centre by 0.1 eV, or by 0.3 for an early metal's d and 0.7 for a metal's p."}, "notes": ["Our DFT code projects the states on free atoms' orbitals, made orthogonal by Löwdin's method, and our own script averages over energy, so counts and shares are approximate.", "A shell's centre is the mean energy of the middle 80% of its filled states, over all its element's atoms, and its marks are the means around their 10% and 90% points. Its count includes its share of the bonds, so a formally empty shell has one too.", "Energies are from the valence-band top, and states are counted down to −12 eV, or −17 for Cs 5p and K 3p. A shell may have gaps between its marks, so its centre is a mean and needn't be a level. Weight in a distant band can pull a mark far out, and the centre too.", "The shares of the highest filled and the lowest empty state are means over any states that are degenerate with them. Those within 0.3 eV can differ, since a flatter band nearby can outweigh that state.", "The empty d shell of Cs isn't projected on, so the other atoms' shares take in part of that weight.", "These states are calculated without spin–orbit coupling, which would split Cs 5p.", "The remaining notes are on the crystal's structure and ground state.", "The gap in r²SCAN is typically 20 to 30% too narrow, by our tests."], "caution": "Some of these results are doubtful; see the notes after them.", "structure": {"cell": {"a": 4.534, "b": 7.635, "c": 8.193, "alpha": 103.53, "beta": 106.74, "gamma": 90.54}, "sites": [["Cs", "1a", 0, 0, 0], ["Cs", "1a", 0.2652, 0.8386, 0.4951], ["K", "1a", 0.3377, 0.3968, 0.5949], ["K", "1a", 0.5739, 0.4747, 0.1307], ["H", "1a", 0.1408, 0.39, 0.2594], ["H", "1a", 0.2621, 0.6794, 0.8238], ["H", "1a", 0.4249, 0.7044, 0.8878], ["H", "1a", 0.4165, 0.1862, 0.8211], ["H", "1a", 0.6288, 0.8505, 0.2255], ["H", "1a", 0.7515, 0.1079, 0.4545], ["H", "1a", 0.8088, 0.1578, 0.5506], ["H", "1a", 0.8485, 0.6243, 0.6427]], "relaxed_in": "r²SCAN", "starting_structure": "a calculated one from the Alexandria database"}, "values": {"filled_shells": {"Cs 5p": {"electrons_per_atom": 6.0, "centre_eV": -8.33, "lower_mark_eV": -8.7, "upper_mark_eV": -7.8}, "K 3p": {"electrons_per_atom": 6.0, "centre_eV": -13.45, "lower_mark_eV": -13.6, "upper_mark_eV": -13.4}, "H 1s": {"electrons_per_atom": 1.3, "centre_eV": -2.7, "lower_mark_eV": -7.4, "upper_mark_eV": -0.2}}, "shares_within_0.3_eV_of_the_valence_band_top_percent": {"H 1s": 88, "the rest": 12}, "shares_within_0.3_eV_of_the_conduction_band_bottom_percent": {"H 1s": 14, "the rest": 86}, "shares_of_the_highest_filled_state_percent": {"H 1s": 90, "the rest": 10}, "shares_of_the_lowest_empty_state_percent": {"H 1s": 3, "the rest": 97}}, "ground_state": {"method": "r²SCAN", "program": "our DFT code", "energy_above_hull_meV_per_atom": 47, "magnetic_order": "none"}, "notes_on_the_results": {"notes": ["The highest energy at which Cs 5p holds most of the states is −8.00 eV, and the next band begins 0.90 eV above that. The highest energy at which K 3p holds most of the states is −13.30 eV, and the next band begins 4.50 eV above that.", "The rest of the states lies in shells that aren't named, such as most elements' outer s, or in no orbital, as between the atoms. At the conduction-band bottom it is so large that the named shells are a poor description. Most metals' empty p shells aren't projected on, so their neighbours' counts and shares take in part of that weight."]}, "run_times": {"this_property": ["Our DFT code, r²SCAN single point with density of states (12 atoms, 96 k-points, 832-point k-mesh for the density of states): 28 s on 16 vCPUs (AMD EPYC)."]}}